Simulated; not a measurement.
{"formula": "CoBr2·2H2O", "space_group": "C2/m", "property": "electronic permittivity and Born charges", "method": {"name": "HSE06 perturbation theory, with the ions held, on the structure from r²SCAN+U+rVV10 (U = 2.3 eV on Co), in its magnetic order", "program": "dft", "known_error": "In our tests of HSE06 on 15 magnetic insulators, beside four in which it gave no value or didn't finish, the electronic permittivity was typically 6% from the measured one, and no crystal's mean error was much over 10%, except in two compounds of Eu, whose values were 20 and 51% too high, but no tested crystal was molecular or hydrogen-bonded or was made of layers or chains."}, "notes": ["The indices and the reflectance, at normal incidence, hold well below the gap and above the vibrations, and the polarisability is by Clausius and Mossotti's relation. A single permittivity is a mean over directions, and the single index and the reflectance follow from the mean electronic permittivity. The principal indices are listed lowest first, and the birefringence is their spread.", "Tensors have x along a and y in the plane of a and b, and a Born tensor is that of the atom at its site's listed position, with a row for each direction of the field.", "The structure's stability wasn't tested in HSE06.", "The remaining notes are on the crystal's structure and ground state.", "In our tests on oxides, the gap in r²SCAN with a U missed measured ones by 0.5 eV on average, and was about as often too wide as too narrow.", "r²SCAN+U+rVV10 can choose the wrong magnetic order, or give one to a crystal that really has none."], "caution": "Some of these results are doubtful; see the notes after them.", "values": {"electronic_permittivity": 3.13, "refractive_index": 1.77, "principal_refractive_indices": [1.7, 1.767, 1.839], "birefringence": 0.139, "reflectance_below_the_gap": 0.077, "electronic_polarisability_Å3_per_formula_unit": 12.1, "electronic_permittivity_tensor": [[3.17, 0, 0.1], [0, 2.89, 0], [0.1, 0, 3.33]], "born_charges_e": [{"site": "Co", "mean": 2.16, "tensor": [[1.98, 0, -0.2], [0, 2.01, 0], [-0.15, 0, 2.5]]}, {"site": "O", "mean": -1.25, "tensor": [[-1.1, 0, -0.22], [0, -1.57, 0], [-0.22, 0, -1.07]]}, {"site": "H", "mean": 0.63, "tensor": [[0.65, 0.37, 0.22], [0.36, 0.67, 0.3], [0.2, 0.25, 0.56]]}, {"site": "Br", "mean": -1.09, "tensor": [[-1.18, 0, -0.12], [0, -0.78, 0], [-0.12, 0, -1.3]]}]}, "structure": {"cell": {"a": 7.631, "b": 8.68, "c": 3.707, "beta": 97.96}, "sites": [["Co", "2a", 0, 0, 0], ["O", "4g", 0, 0.2327, 0], ["H", "8j", 0.0865, 0.2986, 0.1436], ["Br", "4i", 0.245, 0, 0.5651]], "relaxed_in": "r²SCAN+U+rVV10 (U = 2.3 eV on Co)", "starting_structure": "a calculated one from the Materials Project"}, "ground_state": {"method": "r²SCAN+U+rVV10", "program": "dft", "energy_above_hull_meV_per_atom": 2, "magnetic_order": "antiferromagnetic"}, "notes_on_the_results": {"notes": ["Those differ slightly, which adds to the error of any difference between the runs, and can by itself fail a check.", "The field's first k-mesh was too coarse, so HSE06's response is from a finer one."]}, "run_times": {"this_property": ["HSE06 single point (18 atoms, 20 k-points, spin-polarised): 22 s on 16 vCPUs (AMD EPYC).", "HSE06 DFPT permittivity and Born charges with their ground state (18 atoms, 20 k-points, spin-polarised): 15 min on 32 vCPUs (AMD EPYC).", "PBEsol+U single point, 4 runs (18 atoms, spin-polarised): from 8 s (36 k-points, light settings) to 10 s (40 k-points) on 4 vCPUs (AMD EPYC), summing to 36 s.", "PBEsol+U single point (18 atoms, 168 k-points, spin-polarised): 10 s on 16 vCPUs (AMD EPYC).", "PBEsol+U search for the lowest filling of the orbitals, 2 runs (18 atoms, 12 k-points, spin-polarised, light settings): 5 to 20 s each on 4 vCPUs (AMD EPYC).", "PBEsol+U single point with band energies, 2 runs (18 atoms, 168 k-points, spin-polarised): 11 s (bands at 25 k-points) and 18 s (bands at 109 k-points) on 16 vCPUs (AMD EPYC).", "PBEsol+U DFPT permittivity and Born charges with their ground state (18 atoms, 20 k-points, spin-polarised): 36 s on 16 vCPUs (AMD EPYC).", "PBEsol+U DFPT permittivity and Born charges with their ground state (18 atoms, 72 k-points, further k-points of its own for the field's response, spin-polarised): 42 s on 16 vCPUs (AMD EPYC).", "HSE06 DFPT permittivity and Born charges with their ground state (18 atoms, 72 k-points, further k-points of its own for the field's response, spin-polarised): 5.1 min on 32 vCPUs (AMD EPYC).", "Together these used 11 vCPU-hours."]}}